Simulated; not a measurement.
{"formula": "Sc3Ag2Zn7", "space_group": "R-3m", "property": "orbital make-up of the electronic states", "method": {"name": "r²SCAN, with Löwdin's projections of the states", "program": "our DFT code", "known_error": "In our tests on 61 crystals, our DFT code and VASP agreed within 0.05 eV on a centre and 1 point on a share nine times in ten, but another choice of orbitals often changes a share by 10 to 60% of itself, and typically moves a centre by 0.1 eV, or by 0.3 for an early metal's d and 0.7 for a metal's p."}, "notes": ["Our DFT code projects the states on free atoms' orbitals, made orthogonal by Löwdin's method, and our own script averages over energy, so counts and shares are approximate.", "A shell's centre is the mean energy of the middle 80% of its filled states, over all its element's atoms, and its marks are the means around their 10% and 90% points. Its count includes its share of the bonds, so a formally empty shell has one too.", "In our tests against measurement (in arXiv:1505.05245 and arXiv:2007.11150), r²SCAN put the d states of Zn and Cd 1.6 to 3.2 eV too high.", "Energies are from the Fermi level, and states are counted down to −12 eV, or −17 for Sc 3d and Zn 3d. A shell may have gaps between its marks, so its centre is a mean and needn't be a level. Weight in a distant band can pull a mark far out, and the centre too.", "Densities of states are of both spins, and are converged to about 5%, except beside narrow peaks and in dips. Those at the Fermi level are averaged over about 0.1 eV, so beside a steep edge they take in its tail.", "The rest of the states lies in shells that aren't named, such as most elements' outer s, or in no orbital, as between the atoms. Most metals' empty p shells aren't projected on, so their neighbours' counts and shares take in part of that weight.", "The d shell of Sc is wide enough to take in part of the neighbours' states, so its weight in the filled states and at the Fermi level can be too high."], "values": {"filled_shells": {"Sc 3d": {"electrons_per_atom": 2.1, "centre_eV": -1.51, "lower_mark_eV": -5.6, "upper_mark_eV": -0.2}, "Ag 4d": {"electrons_per_atom": 9.8, "centre_eV": -5.35, "lower_mark_eV": -6.6, "upper_mark_eV": -4.4}, "Zn 3d": {"electrons_per_atom": 10.0, "centre_eV": -7.52, "lower_mark_eV": -8.1, "upper_mark_eV": -7.0}}, "states_at_the_fermi_level_per_eV_per_atom": 0.61, "mean_states_per_eV_per_atom_in_ranges_from_the_fermi_level": {"−1.5 to 0 eV": 0.49, "−0.3 to 0 eV": 0.55, "0 to 0.3 eV": 0.66, "0 to 1.5 eV": 0.52}, "shares_at_the_fermi_level_percent": {"Sc 3d": 62, "Ag 4d": 1, "Zn 3d": 1, "the rest": 35}, "states_at_the_fermi_level_per_eV_per_atom_of_its_element": {"Sc 3d": 1.52, "Ag 4d": 0.048, "Zn 3d": 0.013}}, "structure": {"cell": {"a": 5.223, "c": 25.497}, "sites": [["Sc", "3a", 0, 0, 0], ["Sc", "6c", 0, 0, 0.143], ["Ag", "6c", 0, 0, 0.3348], ["Zn", "3b", 0, 0, 0.5], ["Zn", "18h", 0.1631, 0.8369, 0.2468]], "relaxed_in": "r²SCAN", "starting_structure": "a calculated one from the Alexandria database"}, "ground_state": {"method": "r²SCAN", "program": "our DFT code", "energy_above_hull_meV_per_atom": 40, "magnetic_order": "none"}, "notes_on_the_results": {"notes": ["Within 1.5 eV of the Fermi level the density of states, per eV and atom and averaged over about 0.1 eV, is highest (0.87) at +0.40 eV. It stays above half of that from −1.18 to +0.83 eV. Within 1.5 eV of the Fermi level it is lowest (0.31) at +0.95 eV."]}, "run_times": {"this_property": ["Our DFT code, r²SCAN single point with density of states (12 atoms, 8×8×8 k-mesh, 15×15×15 k-mesh for the density of states): 34 s on 16 vCPUs (AMD EPYC)."]}}